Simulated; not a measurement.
{"formula": "C9H16O5", "space_group": "P2_1", "property": "effective masses", "method": {"name": "r²SCAN+rVV10 without spin–orbit coupling or phonons, as the bare bands' conductivity masses, averaged over each edge's carriers at 300 K", "program": "The DFT code and BoltzTraP2 26.3.1"}, "notes": ["A carrier's mass is the harmonic mean over directions.", "The distance to the next band is the least at one k-point, among the states within 0.1 eV of the edge.", "Values are capped at 50 mₑ. A heavier mass is only rough, and the interpolation's noise can make it far too light.", "Coordinates of k are in the reciprocal axes of the conventional cell.", "The remaining notes are on the crystal's structure and ground state.", "In a crystal of molecules, the gap in r²SCAN+rVV10 was typically 35 to 45% narrower than by G₀W₀ in our tests."], "caution": "Some of these results are doubtful; see the notes after them.", "values": {"electron_mass_mₑ": 2.1, "electron_masses_by_direction_mₑ": {"along b": 1.2, "at 4° from a": 2.1, "at 4° from the normal to the ab plane": 8.5}, "electron_density_of_states_mass_mₑ": 3.1, "effective_density_of_conduction_states_at_300_K_per_cm3": 1.4e+20, "conduction_bottom_at": "Γ", "distance_to_the_next_conduction_band_eV": 0.21, "hole_mass_mₑ": 17, "hole_masses_by_direction_mₑ": {"along b": 6.8, "at 14° from [101]": "over 50", "at 3° from [10−1]": "over 50"}, "hole_density_of_states_mass_mₑ": 16, "effective_density_of_valence_states_at_300_K_per_cm3": 1.6e+21, "valence_top_at": "near k = (0.29, 0, −0.28)", "distance_to_the_next_valence_band_eV": 0.0}, "structure": {"cell": {"a": 6.05, "b": 9.539, "c": 8.093, "beta": 102.49}, "sites": [["C", "2a", 0.0093, 0, 0.1224], ["C", "2a", 0.0911, 0.1817, 0.705], ["C", "2a", 0.1526, 0.3243, 0.6454], ["C", "2a", 0.1639, 0.9395, 0.2789], ["C", "2a", 0.2223, 0.4294, 0.9206], ["C", "2a", 0.2666, 0.3147, 0.4976], ["C", "2a", 0.2702, 0.6767, 0.9134], ["C", "2a", 0.374, 0.5467, 1.0097], ["C", "2a", 0.3748, 0.7195, 0.7661], ["H", "2a", -0.0243, 0.1275, 0.6028], ["H", "2a", 0.0108, 0.1868, 0.8129], ["H", "2a", 0.0899, 0.9887, 0.0137], ["H", "2a", 0.1568, 0.2633, 0.3901], ["H", "2a", 0.2222, 0.3375, 1.0017], ["H", "2a", 0.2465, 0.8446, 0.2461], ["H", "2a", 0.2452, 0.1199, 0.7402], ["H", "2a", 0.213, 0.8671, 0.6091], ["H", "2a", 0.2866, 0.7652, 1.0014], ["H", "2a", 0.2959, 0.0147, 0.3322], ["H", "2a", 0.3072, 0.4198, 0.4603], ["H", "2a", 0.3175, 0.6483, 0.6595], ["H", "2a", 0.4226, 0.2545, 0.536], ["H", "2a", 0.4601, 0.4849, 0.2396], ["H", "2a", 0.4403, 0.212, 0.1957], ["H", "2a", 0.4507, 0.0296, 0.0018], ["O", "2a", 0.0332, 0.6462, 0.8539], ["O", "2a", 0.0446, 0.9108, 0.4098], ["O", "2a", 0.3063, 0.3971, 0.7741], ["O", "2a", 0.3184, 0.8612, 0.7192], ["O", "2a", 0.3592, 0.5582, 0.1808]], "relaxed_in": "r²SCAN+rVV10", "starting_structure": "a measured one from the Crystallography Open Database"}, "ground_state": {"method": "r²SCAN+rVV10", "program": "dft", "energy_above_hull_meV_per_atom": 193, "magnetic_order": "none"}, "notes_on_the_results": {"notes": ["The valence band comes within 0.02 eV of its top at Γ too.", "Holes, whose edge lies at a point near k = (0.29, 0, −0.28): 6.78 mₑ along b, 51 at 14° from [101] and 100 at 3° from [10−1], with a harmonic mean of 17.0. Their band comes within 0.02 eV of that edge at Γ, where the gap counts as direct. Their density-of-states mass, with all bands and valleys, is 15.7 mₑ. At the edge's own wavevector, the next band lies 0.14 eV lower. Among the states within 0.1 eV of the edge, that vertical distance falls to zero.", "The remaining notes are on the crystal's structure and ground state.", "Its volume ends 8% smaller than in the measured structure from which it began. The calculation leaves out thermal and zero-point expansion."], "on_the_method": {"known_error": "We have no test on crystals of molecules or on bands as narrow as its holes', whose masses depend strongly on the functional, and whose real carriers often hop as small polarons."}}, "run_times": {"this_property": ["r²SCAN+rVV10 single point with band energies, 6 runs (60 atoms, 20 k-points): from 9 s (bands at 2 k-points) to 72 s (bands at 320 k-points) on 16 vCPUs (AMD EPYC), summing to 4.5 min.", "BoltzTraP2, band interpolation and Boltzmann transport (60 atoms, 6 bands, 532 irreducible k-points): 4 s on 4 vCPUs (AMD EPYC).", "Together these used 73 vCPU-minutes."]}}